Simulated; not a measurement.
{"formula": "SrMg2Cu9", "space_group": "P6_3/mmc", "property": "optical response and colour of a metal", "method": {"name": "r²SCAN", "program": "dft", "known_error": "In our tests on 21 metals, its reflectance near 633 nm missed the measured one by 4 percentage points in the median, but by 19 to 28 in copper, TiN and AuAl₂, and in an earlier test by 38 in VN."}, "notes": ["The spectrum is that of independent particles, without local fields or spin–orbit coupling. The free electrons' damping isn't calculated, but taken as 0.1 eV. The transitions between bands are smeared by 0.1 eV, and their lifetimes, which would smooth peaks and dips, are left out.", "A reflectance is a flat surface's at normal incidence, and the colour is that of its mirror reflection in daylight. They and ε are means over polarisations. The film is free-standing and has that mean ε, and the sunlight is AM1.5G. The sphere is far smaller than the wavelength, and a value for a range is a mean over photon energy.", "r²SCAN puts the filled d bands of Cu too high, so any transitions from them begin too low, in a true metal by some tenths of an eV.", "The lowest plasmon is taken as the first energy at which ε₁ rises through zero with an ε₂ under 2, or under 5 if that zero is sharp. The strongest peak of energy loss can lie far higher. Over 8 eV ε₁ often grazes zero, so the plasmon can be many eV wide, and another zero could have counted. Its energy hasn't been tested against measurement."], "structure": {"cell": {"a": 5.057, "c": 16.015}, "sites": [["Sr", "2c", "1/3", "2/3", 0.25], ["Mg", "4f", "1/3", "2/3", 0.0305], ["Cu", "2a", 0, 0, 0], ["Cu", "2b", 0, 0, 0.25], ["Cu", "2d", "1/3", "2/3", 0.75], ["Cu", "12k", 0.1682, 0.3364, 0.6219]], "relaxed_in": "r²SCAN", "starting_structure": "a calculated one from the Open Quantum Materials Database"}, "values": {"unscreened_plasma_energy_of_free_electrons_eV": 4.74, "least_unscreened_plasma_energy_over_polarisations_eV": 3.9, "polarisation_of_plasmon_and_onset": "along c", "lowest_plasmon_eV": 9.41, "interband_onset_eV": null, "reflectance_percent": {"450 nm": 61, "550 nm": 69, "633 nm": 76, "650 nm": 76}, "permittivity_at_633_nm": {"ε1": -14, "ε2": 10}, "interband_ε2": {"0.5 eV": 135, "0.75 eV": 88, "1 eV": 44, "1.25 eV": 23, "1.5 eV": 14, "2 eV": 9.5, "3 eV": 7.1, "5 eV": 4.3}, "plasmonic_quality_−ε1/ε2_at_633_nm": 1.4, "colour_CIELAB": {"L*": 87, "a*": 3, "b*": 7, "C*": 8}, "sunlight_absorbed_by_an_opaque_piece_percent": 23, "daylight_through_a_10_nm_film_percent": 37, "width_of_hyperbolic_range_eV": 0.0, "absorption_of_a_small_sphere_in_water_um2_per_um3": {"400 to 700 nm": 23, "700 to 1350 nm": 2.3}, "mean_interband_ε2_from_800_to_2500_nm": 54}, "ground_state": {"method": "r²SCAN", "program": "dft", "energy_above_hull_meV_per_atom": 3, "magnetic_order": "none"}, "notes_on_the_results": {"notes": ["The free electrons' plasma energy is 4.74 eV (3.9 across c and 6.1 along c). The plasmon is given for light polarised along c, where the crystal conducts best. With the transitions between bands, the lowest plasmon lies at 9.41 eV, where that polarisation's ε₁ rises through zero and ε₂, with the free electrons' part, is 1.5.", "For light polarised along c, the ε₂ of the transitions between bands is already over 1 at 0.3 eV, the lowest energy that is looked at, so no onset is given. A clear window, in which it stays under 1 just above the plasmon, is looked for only where the plasmon lies under 5 eV.", "At 633 nm, depending on the polarisation, it reflects 73% across c and 81% along c, a contrast of 8 points.", "The absorption of a small sphere of it in water has no strong, clear peak between 0.5 and 5 eV, but rises to 113 μm² per μm³ by 5 eV. The sphere's plasmon needs ε₁ near −3.5 and a small ε₂."]}, "run_times": {"this_property": ["r²SCAN single point with independent-particle optics (24 atoms, 243 k-points, 118 empty bands, k·p interpolation between the k-points): 7.5 min on one H100 GPU."]}}